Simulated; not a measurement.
{"formula": "Sc2V4Ge3C3", "space_group": "C2/c", "property": "Bader charges", "method": {"name": "r²SCAN, with Bader's analysis of the density", "program": "our DFT code", "known_error": "In our tests on over 100 crystals, our DFT code's and VASP's mean charges of an element differed by 0.01 e in the median, and by about 0.3 e at most, in perchlorates, where our DFT code's match a calculation with all the electrons."}, "notes": ["A Bader charge is not an oxidation state: in a salt it's usually smaller, and in an alloy it also counts how the atoms share the space.", "Our own script averages the atoms' charges, and gives any maximum of the density on a bond between two like atoms of a non-metal or metalloid to those atoms.", "Electrons between the atoms, as in an electride, count as an atom's unless the density has a maximum there."], "structure": {"cell": {"a": 9.235, "b": 5.322, "c": 13.099, "beta": 104.25}, "sites": [["Sc", "8f", 0.0409, 0.079, 0.8923], ["V", "8f", 0.1115, 0.4077, 0.0792], ["V", "8f", 0.2264, 0.4221, 0.4209], ["Ge", "4e", 0, 0.5049, 0.25], ["Ge", "8f", 0.2072, 0.12, 0.2531], ["C", "4c", 0.25, 0.25, 0], ["C", "8f", 0.0873, 0.2615, 0.4998]], "relaxed_in": "r²SCAN", "starting_structure": "a calculated one from the Open Quantum Materials Database"}, "values": {"mean_charges_e": {"Sc": 1.59, "V": 1.28, "Ge": -0.91, "C": -1.85}, "mean_basin_volumes_Å3": {"Sc": 10.0, "V": 9.4, "Ge": 20.5, "C": 12.3}}, "ground_state": {"method": "r²SCAN", "program": "our DFT code", "energy_above_hull_meV_per_atom": 54, "magnetic_order": "none"}, "run_times": {"this_property": ["Our DFT code, r²SCAN single point with Bader charges (24 atoms, 288 k-points): 55 s on 16 vCPUs (Intel Xeon)."]}}